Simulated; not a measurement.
{"formula": "K2CdBiH", "space_group": "P2_1/m", "property": "band gap", "method": {"name": "HSE06, without phonons or spin–orbit coupling, but for the values that name the coupling", "program": "dft", "known_error": "In our tests on 56 compounds of Tl, Pb or Bi, HSE06 without spin–orbit coupling missed the measured gap by 0.5 eV on average, and was usually too wide."}, "notes": ["The change that spin–orbit coupling makes to the gap is from HSE06 made self-consistent with it.", "In our tests on 16 gaps under 4 eV, HSE06 with the coupling was 0.2 eV narrower than measured on average, and it can be 1 eV narrower in an ionic crystal.", "Coordinates of k are in the reciprocal axes of the conventional cell.", "The remaining notes are on the crystal's structure and ground state.", "The ground state's two gaps alone don't show whether spin–orbit coupling has inverted the bands."], "caution": "The crystal's structure or ground state is in some doubt; see the notes after the results.", "values": {"band_gap_eV": 1.12, "gap_type": "indirect", "valence_top_at": "zone-boundary point k = (0, 0, 0.5)", "conduction_bottom_at": "zone-boundary point k = (0.5, 0, 0)", "least_direct_gap_eV": 1.17, "least_direct_gap_at": "zone-boundary point k = (0.5, 0, 0)", "band_gap_with_spin_orbit_eV": 0.79, "least_direct_gap_with_spin_orbit_eV": 0.84}, "structure": {"cell": {"a": 7.487, "b": 4.887, "c": 8.422, "beta": 108.21}, "sites": [["K", "2e", 0.1289, 0.25, 0.3679], ["K", "2e", 0.2479, 0.25, 0.9508], ["Cd", "2e", 0.5839, 0.25, 0.6814], ["Bi", "2e", 0.6392, 0.25, 0.3265], ["H", "2e", 0.8339, 0.25, 0.8368]], "relaxed_in": "r²SCAN+rVV10", "starting_structure": "a calculated one from the Alexandria database"}, "ground_state": {"method": "r²SCAN+rVV10", "program": "dft", "energy_above_hull_meV_per_atom": 7, "band_gap_eV": 0.88, "band_gap_with_spin_orbit_eV": 0.61, "magnetic_order": "none"}, "notes_on_the_results": {"notes": ["The remaining notes are on the crystal's structure and ground state.", "The crystal's relaxation moved far from the starting structure."]}, "run_times": {"this_property": ["HSE06 single point with band energies, 3 runs (10 atoms, bands at 7 k-points): from 12 s (18 k-points) to 23 s (54 k-points) on 16 vCPUs, summing to 56 s.", "HSE06+SOC single point with band energies (10 atoms, 45 k-points, bands at 3 k-points): 2.0 min on 32 vCPUs (Intel Xeon).", "Together these used 81 vCPU-minutes."]}}